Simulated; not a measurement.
{"formula": "Ag7NiF12", "space_group": "R-3", "property": "relaxed structure and formation energy", "method": {"name": "r²SCAN+U (U = 2.4 eV on Ni)", "program": "dft", "known_error": "On oxides and halides with a U in our tests, it missed measured formation enthalpies by 0.03 eV per atom and volumes by 1% on average. Its competing phases and elements may have used any of our builds. Put on one zero, their energies agreed within 0.13 meV per atom in nine of ten, but about one magnetic run in fifty ended in another state."}, "notes": ["A learned potential took the relaxation's first steps, and DFT finished it. No distortion of lower symmetry was looked for, except any that an order of spins or orbitals brings, so the crystal may be unstable against one.", "The hull is built from a list of measured and predicted phases of these elements, in the same method. Most of those were relaxed by a learned potential and then loosely by DFT, which in a few left the potential's cell as it was.", "The energies of the metals with a U, and of O₂, F₂ and Cl₂, each have a shift that is fitted to measured formation enthalpies.", "In our tests on fluorides of Cr and Co, the method favoured the metal's higher valence by about 0.2 eV per metal atom, which bears on the energy above the hull.", "The states at the Fermi level are averaged over about 0.1 eV.", "A label such as Ag1 counts that element's sites, in the structure's order.", "The formation energy is relative to fcc Ag, Ni's fitted energy and F₂'s fitted energy.", "Our list of phases has no other structure of this formula, so none was compared.", "r²SCAN+U can choose the wrong magnetic order, or give one to a crystal that really has none."], "caution": "Some of these results are doubtful; see the notes after them.", "values": {"formation_energy_eV_per_atom": -1.334, "energy_above_hull_meV_per_atom": 93, "band_gap_eV": 0.0, "states_at_fermi_level_per_eV_per_atom": 0.29, "unenhanced_sommerfeld_coefficient_mJ_per_K2_per_mol_of_atoms": 0.69, "density_g_per_cm3": 4.25, "volume_Å3_per_atom": 20.33, "magnetic_order": "ferromagnetic", "kind_of_order_is_decided_in_this_method": true, "net_moment_μB_per_formula_unit": 5.0, "dimensions_of_bonding": 3, "is_polar": false, "nearest_neighbours_Å": {"Ni–F": 2.01, "Ag–F": 2.18}, "neighbours": {"Ag1": "6 F at 2.42 Å", "Ag2": "5 F (4 at 2.18 to 2.22 and 1 at 2.63 Å)", "Ni": "6 F at 2.01 Å [NiF₆ octahedron]", "F1": "3 Ag (1 at 2.18, 1 at 2.19 and 1 at 2.22 Å)", "F2": "1 Ni at 2.01 Å and 3 Ag (1 at 2.22, 1 at 2.42 and 1 at 2.63 Å)"}, "shortest_distances_of_other_pairs_Å": {"Ag–Ni": 2.93, "Ag–Ag": 3.37}, "lowest_mixture_of_other_formulas": [{"formula": "Ag3F4", "space_group": "I-42d", "share_of_atoms": 0.525, "formation_energy_eV_per_atom": -1.253, "structure_is_by_analogy": true}, {"formula": "AgNiF3", "space_group": "I4/mcm", "share_of_atoms": 0.25, "formation_energy_eV_per_atom": -1.866, "structure_is_from": "our own calculations"}, {"formula": "AgF2", "space_group": "Pbca", "share_of_atoms": 0.225, "formation_energy_eV_per_atom": -1.342, "structure_is_from": "the Materials Project"}], "energy_above_that_mixture_meV_per_atom": 93}, "structure": {"cell": {"a": 15.493, "c": 5.869}, "sites": [["Ag", "3a", 0, 0, 0], ["Ag", "18f", 0.076, 0.2454, 0.5053], ["Ni", "3b", 0, 0, 0.5], ["F", "18f", 0.0467, 0.6031, 0.0202], ["F", "18f", 0.0458, 0.9247, 0.6967]], "relaxed_in": "r²SCAN+U (U = 2.4 eV on Ni)", "before_relaxation": {"source": "a calculated one from the Alexandria database", "space_group": "R-3", "cell": {"a": 15.764, "c": 5.91}, "sites": [["Ag", "3a", 0, 0, 0], ["Ag", "18f", 0.0759, 0.246, 0.5077], ["Ni", "3b", 0, 0, 0.5], ["F", "18f", 0.0438, 0.6019, 0.0286], ["F", "18f", 0.0506, 0.9301, 0.7011]]}}, "notes_on_the_results": {"notes": ["Through its 6 F, Ag1 shares faces with 2 Ni, and corners with 12 Ag (Ag–F–Ag 125 to 147°). Through its 5 F, Ag2 shares edges with 3 Ag and 1 Ni, and corners with 4 Ag (Ag–F–Ag 125 to 158°). Through its 6 F, Ni shares faces with 2 Ag, and edges with 6 Ag.", "Occupations of the d shells' natural orbitals, out of 1 for each spin, with U = 2.4 eV on Ni: Ni, majority 1.00 × 5 and minority 0.99 × 3, 0.11 × 2.", "The electrons with a U may settle in several states, and this is the lowest that a search found in this cell.", "Its Fermi level lies about 0.6 eV below a gap of about 1.5 eV, with 3 holes between them for every 20 atoms.", "The crystal comes out as a metal with its U, which suits insulators: a U favours moments, and an order of charges or orbitals that would open a gap can be missed."]}, "run_times": {"relaxation_and_ground_state": ["The learned potential PET-OMat, first guess at the structure, which DFT may not use (20 atoms): 10 s on 4 vCPUs (AMD EPYC).", "r²SCAN+U single point, 4 runs (20 atoms, spin-polarised): from 18 s (16 k-points, light settings) to 28 s (28 k-points) on 4 vCPUs (AMD EPYC), summing to 89 s.", "r²SCAN+U single point, 23 runs: from 9 s (20 atoms, 112 k-points, light settings) to 4.5 min (40 atoms, 160 k-points, spin-polarised) on 16 vCPUs (AMD EPYC), summing to 17 min.", "r²SCAN+U search for the lowest filling of the orbitals, 2 runs (20 atoms, 7 k-points, spin-polarised, light settings): 34 s to 2.2 min each on 4 vCPUs (AMD EPYC).", "r²SCAN+U relaxation, 2 runs (spin-polarised): 45 s (20 atoms, 112 k-points, 6 steps) and 11 min (40 atoms, 160 k-points, 7 steps) on 16 vCPUs (AMD EPYC).", "r²SCAN+U single point with band energies, 2 runs (20 atoms, 320 k-points, spin-polarised): 42 s (bands at 18 k-points) and 68 s (bands at 133 k-points) on 16 vCPUs (AMD EPYC).", "Together these used 8.6 vCPU-hours."]}}